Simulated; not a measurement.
{"formula": "BiAsS3", "space_group": "Pnma", "property": "Seebeck coefficient against doping and temperature", "of": {"carriers": "holes"}, "method": {"name": "Boltzmann equation at a constant relaxation time, on r²SCAN's bands with spin–orbit coupling and without rVV10", "program": "The DFT code and BoltzTraP2 26.3.1", "known_error": "In our tests on 18 doped crystals with gaps under 1 eV in r²SCAN, it missed 76 measured coefficients by 24 μV/K in the median, and nine in ten by under 100. Our checks add no k-points between the lines that a note describes, so a value can occasionally be off by several times what they show, above all where many bands cross near an edge, as in a supercell."}, "notes": ["Each mass is that of one parabolic band with as many holes and the same conductivity or Seebeck coefficient. Those are of the holes alone, and count the undoped crystal's own among them.", "The values without an axis are for grains of all orientations side by side.", "While one sign of carrier conducts, the coefficient depends on how the relaxation time changes with energy, and not on its length. The second set of values has scattering in proportion to the density of states, which in doped crystals missed measurements by more, nearly always falling short, and sometimes had the wrong sign.", "The highest power factor is sought among the dopings of 10¹⁷ to 10²¹ per cm³ that give the coefficient the carriers' own sign, and leave the Fermi level within 0.5 eV of the gap.", "Doping only moves the Fermi level in the static crystal's bands, which is crude at 10²¹ per cm³. Phonon drag and polarons are left out, and whether the crystal can be so doped or so heated isn't calculated.", "The remaining notes are on the crystal's structure and ground state.", "With spin–orbit coupling a gap in r²SCAN+rVV10 is usually too narrow, so it needn't be nearer the real one than the gap without."], "caution": "Some of these results are doubtful; see the notes after them.", "values": {"net_doping_per_cm3": [1e+18, 1e+19, 1e+20, 1e+21], "seebeck_coefficient_microvolt_per_K": {"300 K": [613, 417, 234, 77], "600 K": [706, 510, 314, 128], "900 K": [68, 530, 356, 164]}, "seebeck_coefficient_with_scattering_by_density_of_states_microvolt_per_K": {"300 K": [482, 287, 123, 48], "600 K": [615, 426, 237, 86], "900 K": [-384, 393, 300, 128]}, "seebeck_coefficient_by_axis_microvolt_per_K": {"a": {"300 K": [621, 425, 239, 83], "600 K": [714, 518, 321, 137], "900 K": [259, 549, 366, 175]}, "b": {"300 K": [616, 420, 237, 75], "600 K": [702, 508, 312, 124], "900 K": [-216, 498, 352, 160]}, "c": {"300 K": [604, 409, 228, 75], "600 K": [703, 505, 309, 124], "900 K": [588, 544, 350, 157]}}, "conductivity_over_relaxation_time_1e18_per_ohm_m_s": {"300 K": [0.028, 0.27, 2.5, 19], "600 K": [0.02, 0.2, 2.0, 17], "900 K": [0.043, 0.17, 1.6, 14]}, "conductivity_over_relaxation_time_by_axis_1e18_per_ohm_m_s": {"a": {"300 K": [0.023, 0.23, 2.2, 17], "600 K": [0.018, 0.18, 1.8, 15], "900 K": [0.032, 0.16, 1.5, 14]}, "b": {"300 K": [0.029, 0.28, 2.6, 20], "600 K": [0.021, 0.21, 2.0, 17], "900 K": [0.07, 0.18, 1.7, 14]}, "c": {"300 K": [0.031, 0.31, 2.8, 20], "600 K": [0.022, 0.21, 2.1, 17], "900 K": [0.026, 0.17, 1.7, 14]}}, "undoped_seebeck_coefficient_microvolt_per_K": {"600 K": -446, "900 K": -283}, "undoped_seebeck_coefficient_with_scattering_by_density_of_states_microvolt_per_K": {"600 K": -736, "900 K": -490}, "undoped_seebeck_coefficient_by_axis_microvolt_per_K": {"a": {"600 K": -286, "900 K": -108}, "b": {"600 K": -669, "900 K": -458}, "c": {"600 K": 574, "900 K": 403}}, "undoped_conductivity_over_relaxation_time_1e18_per_ohm_m_s": {"600 K": 0.0015, "900 K": 0.049}, "undoped_conductivity_over_relaxation_time_by_axis_1e18_per_ohm_m_s": {"a": {"600 K": 0.001, "900 K": 0.032}, "b": {"600 K": 0.003, "900 K": 0.099}, "c": {"600 K": 0.00049, "900 K": 0.017}}, "undoped_carriers_of_each_sign_per_cm3": {"600 K": 1.7e+16, "900 K": 7.5e+17}, "fermi_level_below_the_valence_band_top_eV": {"300 K": [-0.11, -0.05, 0.02, 0.12], "600 K": [-0.29, -0.17, -0.05, 0.1], "900 K": [-0.47, -0.32, -0.14, 0.07]}, "conductivity_mass_in_electron_masses": {"300 K": [1.0, 1.0, 1.1, 1.5], "600 K": [1.4, 1.4, 1.4, 1.7], "900 K": [1.7, 1.7, 1.7, 2.0]}, "seebeck_mass_in_electron_masses": {"300 K": [2.5, 2.6, 2.8, 2.7], "600 K": [2.6, 2.6, 2.6, 2.5], "900 K": [2.5, 2.5, 2.5, 2.3]}, "highest_power_factor_over_relaxation_time_1e10_W_per_m_K2_s": {"300 K": 17, "600 K": 30, "900 K": 38}, "doping_at_that_power_factor_per_cm3": {"300 K": 3e+20, "600 K": 5e+20, "900 K": 8e+20}, "seebeck_coefficient_at_that_power_factor_microvolt_per_K": {"300 K": 158, "600 K": 176, "900 K": 182}, "gap_of_these_bands_eV": 0.92}, "structure": {"cell": {"a": 9.406, "b": 3.783, "c": 13.197}, "sites": [["Bi", "4c", 0.0041, 0.25, 0.1391], ["As", "4c", 0.1549, 0.25, 0.5696], ["S", "4c", 0.1611, 0.25, 0.973], ["S", "4c", 0.3028, 0.25, 0.7099], ["S", "4c", 0.4859, 0.25, 0.1263]], "relaxed_in": "r²SCAN+rVV10", "starting_structure": "a calculated one from the Alexandria database"}, "ground_state": {"method": "r²SCAN+rVV10", "program": "dft", "energy_above_hull_meV_per_atom": 49, "magnetic_order": "none"}, "notes_on_the_results": {"notes": ["The undoped crystal's own electrons and holes change the coefficient by 10 μV/K or more up to 10¹⁹ per cm³ at 900 K, and the second set's often at heavier doping and lower temperature too. Those values hang on the gap, and on giving electrons and holes the same relaxation time. r²SCAN usually makes a gap too narrow. HSE06 gives these bands a gap of 1.29 eV.", "The bands have a gap of 0.92 eV, against a gap of 1.03 eV without spin–orbit coupling.", "The sums count the calculated bands' states within 1.2 eV of the band edges, with BoltzTraP2's limit on the Fermi function's argument (fd._FD_XMAX) set to 60. For the second set, our script finds the mean squared velocity at each energy in bins of 0.005 meV, on up to eight randomly shifted k-meshes.", "BoltzTraP2 interpolated the bands from 1,143 k-points that symmetry leaves distinct, and misses further points near the edges by about 1 meV. The crystal's lattice planes lie up to 13.2 Å apart, so each k-point near a band edge was put on a line of 16 across the zone, at right angles to those planes. As a check, the sums were repeated with lines of half as many, and with a Fourier series that is smoother from one line to the next, each time with other random shifts. That changes the given tables of Seebeck coefficients and conductivities by 2% or less, with a coefficient's size taken as at least 86 μV/K and at most 500.", "The undoped values hang on the gap, and the coefficient above all on the assumption that electrons and holes have the same relaxation time. At 600 K they hold only for a perfect crystal, since a real one's defects can outnumber so few carriers. At 300 K so few carriers cross the gap that they aren't given.", "The remaining notes are on the crystal's structure and ground state.", "Spin–orbit coupling narrows the gap in r²SCAN+rVV10 little, if at all. In our tests on such compounds of Pb, Bi or Po, that gap was typically 20 to 30% narrower than HSE06's, which may itself be too wide."]}, "run_times": {"this_property": ["r²SCAN single point, 2 runs (20 atoms): 10 s (20 k-points) and 21 s (84 k-points) on 4 vCPUs (AMD EPYC).", "r²SCAN single point with band energies, 3 runs (20 atoms, 20 k-points): from 8 s (bands at 26 k-points) to 15 s (bands at 68 k-points) on 16 vCPUs (AMD EPYC), summing to 31 s.", "r²SCAN single point with band energies (20 atoms, 20 k-points, bands at 7 k-points): 11 s on 4 vCPUs (AMD EPYC).", "r²SCAN+SOC single point with band energies, 4 runs (20 atoms, 20 k-points): from 22 s (bands at 24 k-points) to 1.9 min (bands at 157 k-points) on 16 vCPUs (AMD EPYC), summing to 4.6 min.", "r²SCAN+SOC single point with band energies, 4 runs (20 atoms, 20 k-points): from 2.3 min (bands at 200 k-points) to 5.5 min (bands at 199 k-points) on 16 vCPUs (Intel Xeon), summing to 15 min.", "BoltzTraP2, band interpolation and Boltzmann transport, 3 runs (20 atoms, 15 bands): from 33 s to 43 s (both of those: 1,143 irreducible k-points) on 4 vCPUs (AMD EPYC), summing to 1.8 min.", "Together these used 5.5 vCPU-hours."]}}